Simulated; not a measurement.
{"formula": "Al2O3", "space_group": "R-3c", "property": "a dopant's or impurity's charge states, levels and formation energy", "of": {"defect": "Re on Al's site"}, "series": ["Guests on Al's site in Al2O3 (R-3c)", "Re on Al's site in different crystals"], "results": {"r²SCAN": {"method": {"name": "r²SCAN supercell at one k-point, searched from several starting structures in PBEsol, with more supplied afterwards, corrected for its size, and set against HSE06's band edges, with the energies of the states that are stable or nearly so from a larger supercell of 190 atoms", "program": "VASP 6.6.1 for the supercells and the alignment of the band edges, and our DFT code for the host's permittivities, gap in HSE06 and competing phases, with our own scripts for the search, the relaxations and the size correction", "known_error": "As it's run here, against 33 measured levels of 4d and 5d metals on a site (21 in Si or Ge), this method was 0.18 eV off on average, or 14% of the gap (35% at worst), and mostly too high, where guessing mid-gap is 26% off. Any that it didn't find in the gap (5) count as at its edge. That passed our mark. The tests of the method as it's run here weren't blind: the calculation, and our rules for which values count, were refined after results on those cases had been seen, though nothing was fitted to them. Formation energies were checked only for 8 interstitial 3d metals in Si, and were 0.43 eV (16%) from measured ones on average, and mostly too low.", "formation_energies": "They are VASP's, all lowered by 0.35 eV, which is our DFT code's difference from it on single points at a charge of +1, each with its own elements. That is because VASP's PAW files here are lighter. At a charge of +4 the shifted energy still lies about 0.51 eV above our DFT code's. The codes' difference can change with the guest's valence and bonds, so at another charge most of that shift may not apply."}, "values": {"host_band_gap_in_HSE06_eV": 8.11, "stable_charges": [4, 3, 2, 1, 0, -1, -2, -4], "further_charges_may_be_stable": true, "transition_levels": [{"charges": "+4/+3", "above_valence_band_eV": 0.72, "below_conduction_band_eV": 7.39}, {"charges": "+3/+2", "above_valence_band_eV": 1.29, "below_conduction_band_eV": 6.82}, {"charges": "+2/+1", "above_valence_band_eV": 2.08, "below_conduction_band_eV": 6.03}, {"charges": "+1/0", "above_valence_band_eV": 4.8, "below_conduction_band_eV": 3.31}, {"charges": "0/-1", "above_valence_band_eV": 6.1, "below_conduction_band_eV": 2.01}, {"charges": "-1/-2", "above_valence_band_eV": 7.19, "below_conduction_band_eV": 0.92}, {"charges": "-2/-4", "above_valence_band_eV": 7.7, "below_conduction_band_eV": 0.41}], "formation_energy_with_fermi_level_at_valence_band_top_eV": {"+4": -5.45, "+3": -4.72, "+2": -3.43, "+1": -1.36, "0": 3.45, "-1": 9.55, "-2": 16.74, "-3": 25.07, "-4": 32.13}, "formation_energy_with_fermi_level_in_mid_gap_eV": 2.7, "growth_for_these_energies": {"favours_the_defect": "most", "chemical_potentials_from_elements_at_0_K_eV": {"Re": 0.0, "Al": -4.57}, "in_equilibrium_with": ["elemental Re", "solid ReO₂ from the Materials Project"]}, "unpaired_electrons": {"+4": 0, "+3": 1, "+2": 2, "+1": 3, "0": 2, "-1": 1, "-2": 0, "-4": 0}, "capture_of_a_carrier": {"charge_before": 0, "captures": "hole", "zero_phonon_line_eV": 4.8, "relaxation_energy_eV": 1.09, "mean_phonon_energy_meV": 94, "huang_rhys_factor": 11.5, "classical_barrier_to_nonradiative_capture_eV": 3.18, "emission_peak_if_radiative_eV": 3.72, "emission_width_at_300_K_eV": 0.77}}, "bader_charges": {"method": "Bader's partition of r²SCAN's density in our DFT code, on VASP's structures and spins, in units of e. They are usually much smaller than formal charges.", "by_the_cell's_charge": {"+4": {"guest": 3.14, "atom_that_it_replaces": 2.6, "nearest_neighbours": [{"element": "O", "count": 6, "mean_charge": -1.31, "in_the_perfect_crystal": -1.73}]}, "+3": {"guest": 2.89, "atom_that_it_replaces": 2.6, "nearest_neighbours": [{"element": "O", "count": 6, "mean_charge": -1.39, "in_the_perfect_crystal": -1.73}]}, "+2": {"guest": 2.6, "atom_that_it_replaces": 2.6, "nearest_neighbours": [{"element": "O", "count": 6, "mean_charge": -1.47, "in_the_perfect_crystal": -1.73}]}, "+1": {"guest": 2.25, "atom_that_it_replaces": 2.6, "nearest_neighbours": [{"element": "O", "count": 6, "mean_charge": -1.54, "in_the_perfect_crystal": -1.73}]}, "0": {"guest": 1.74, "atom_that_it_replaces": 2.6, "nearest_neighbours": [{"element": "O", "count": 6, "mean_charge": -1.59, "in_the_perfect_crystal": -1.73}]}, "−1": {"guest": 1.16, "atom_that_it_replaces": 2.6, "nearest_neighbours": [{"element": "Al", "count": 1, "mean_charge": 2.59, "in_the_perfect_crystal": 2.6}, {"element": "O", "count": 6, "mean_charge": -1.64, "in_the_perfect_crystal": -1.73}]}, "−2": {"guest": 0.55, "atom_that_it_replaces": 2.6, "nearest_neighbours": [{"element": "Al", "count": 1, "mean_charge": 2.58, "in_the_perfect_crystal": 2.6}, {"element": "O", "count": 6, "mean_charge": -1.67, "in_the_perfect_crystal": -1.73}]}, "−4": {"guest": -0.83, "atom_that_it_replaces": 2.6, "nearest_neighbours": [{"element": "Al", "count": 3, "mean_charge": 2.47, "in_the_perfect_crystal": 2.6}, {"element": "O", "count": 5, "mean_charge": -1.65, "in_the_perfect_crystal": -1.73}]}}}, "second_code": {"method": "Our DFT code repeated the stable states in r²SCAN as single points on VASP's structures and spins, with its own PAW files and its own energies of the elements. It then searched each for a lower electronic state, with the spin free and the atoms held. The structures, the band edges, any change in a larger supercell and any hydrogen-like estimate are taken from the first calculation, so those aren't checked.", "levels_above_valence_band": {"(+4/+3)": {"VASP_eV": 0.72, "dft_eV": 0.9, "difference_as_percent_of_the_gap": 2.2}, "(+3/+2)": {"VASP_eV": 1.29, "dft_eV": 1.46, "difference_as_percent_of_the_gap": 2.1}, "(+2/+1)": {"VASP_eV": 2.08, "dft_eV": 2.23, "difference_as_percent_of_the_gap": 1.9}, "(+1/0)": {"VASP_eV": 4.8, "dft_eV": 4.92, "difference_as_percent_of_the_gap": 1.4}, "(0/−1)": {"VASP_eV": 6.1, "dft_eV": 6.18, "difference_as_percent_of_the_gap": 1.0}, "(−1/−2)": {"VASP_eV": 7.19, "dft_eV": 7.22, "difference_as_percent_of_the_gap": 0.4}, "(−2/−4)": {"VASP_eV": 7.7, "dft_eV": 7.66, "difference_as_percent_of_the_gap": -0.4}}, "formation_energy_from_the_elements_in_mid_gap": {"VASP_eV": 7.61, "dft_eV": 7.27, "difference_as_percent": -4.6}, "search_by_charge": {"+4": "It found no state more than 0.05 eV lower.", "+3": "It found no state more than 0.05 eV lower.", "+2": "It found no state more than 0.05 eV lower.", "+1": "It found no state more than 0.05 eV lower.", "0": "It found no state more than 0.05 eV lower.", "−1": "It found no state more than 0.05 eV lower.", "−2": "It found no state more than 0.05 eV lower.", "−4": "It found no state more than 0.05 eV lower."}}, "g0w0": {"method": "Our DFT code ran G₀W₀ from r²SCAN, without spin–orbit coupling, on the host's own cell, with a k-mesh of 3×3×3, and on the defect's closed shells, with the supercell's 80 sites and one k-point. A closed shell's quasiparticle gives the level with the atoms held, and our own code corrects that for the cell's size, taking its charge as a point. VASP's energy of the relaxation that follows is added where an electron leaves, and subtracted where one arrives. A level that takes several electrons at once is the mean of its steps. These levels weren't converged in the cell's size or checked against measurements, and a d or f level can depend strongly on the functional from which G₀W₀ starts.", "host's_gap_eV": 9.68, "levels": {"(+4/+3)": {"r²SCAN's_level_as_percent_of_HSE06's_gap": 9, "G₀W₀'s_level_above_its_valence_band_eV": 1.13, "as_percent_of_its_gap": 12, "steps": [{"from_charge": 4, "to_charge": 3, "G₀W₀'s_level_with_the_atoms_held_eV": 2.06, "r²SCAN's_relaxation_energy_eV": 0.97, "change_in_a_larger_supercell_eV": 0.04}]}, "(−1/−2)": {"r²SCAN's_level_as_percent_of_HSE06's_gap": 89, "G₀W₀'s_level_above_its_valence_band_eV": 7.94, "as_percent_of_its_gap": 82, "steps": [{"from_charge": -2, "to_charge": -1, "G₀W₀'s_level_with_the_atoms_held_eV": 6.77, "r²SCAN's_relaxation_energy_eV": 1.27, "change_in_a_larger_supercell_eV": -0.11}]}}}}, "HSE06": {"method": {"name": "HSE06 supercell at one k-point, with the atoms relaxed from where r²SCAN left them after a search in PBEsol, and from the structures that were supplied afterwards, and corrected for its size, with r²SCAN's changes of energy in a larger supercell of 190 atoms", "program": "Our DFT code, after the semilocal runs in VASP 6.6.1, with our own scripts for the search, the relaxations and the size correction", "known_error": "As it's run here, against 33 measured levels of 4d and 5d metals on a site (21 in Si or Ge), this method was 0.12 eV off on average, or 10% of the gap (32% at worst), and mostly too high, where guessing mid-gap is 26% off. Any that it didn't find in the gap (6) count as at its edge. That passed our mark. The tests of the method as it's run here weren't blind: the calculation, and our rules for which values count, were refined after results on those cases had been seen, though nothing was fitted to them."}, "values": {"host_band_gap_eV": 8.12, "stable_charges": [4, 3, 2, 1, 0, -1, -2, -4], "further_charges_may_be_stable": true, "transition_levels": [{"charges": "+4/+3", "above_valence_band_eV": 0.52, "below_conduction_band_eV": 7.6}, {"charges": "+3/+2", "above_valence_band_eV": 1.17, "below_conduction_band_eV": 6.95}, {"charges": "+2/+1", "above_valence_band_eV": 1.96, "below_conduction_band_eV": 6.16}, {"charges": "+1/0", "above_valence_band_eV": 4.71, "below_conduction_band_eV": 3.41}, {"charges": "0/-1", "above_valence_band_eV": 6.06, "below_conduction_band_eV": 2.06}, {"charges": "-1/-2", "above_valence_band_eV": 7.12, "below_conduction_band_eV": 1.0}, {"charges": "-2/-4", "above_valence_band_eV": 7.62, "below_conduction_band_eV": 0.5}], "capture_of_a_carrier": {"charge_before": 0, "captures": "hole", "zero_phonon_line_eV": 4.71, "relaxation_energy_eV": 1.04, "mean_phonon_energy_meV": 95, "huang_rhys_factor": 11.0, "classical_barrier_to_nonradiative_capture_eV": 3.22, "emission_peak_if_radiative_eV": 3.67, "emission_width_at_300_K_eV": 0.76}}}, "DD-RSH-CAM": {"method": {"name": "DD-RSH-CAM supercell at one k-point, with the atoms relaxed from where r²SCAN left them after a search in PBEsol, and from the structures that were supplied afterwards, and corrected for its size, with r²SCAN's changes of energy in a larger supercell of 190 atoms", "program": "Our DFT code, after the semilocal runs in VASP 6.6.1, with our own scripts for the search, the relaxations and the size correction", "known_error": "As it's run here, against 31 measured levels of 4d and 5d metals on a site (21 in Si or Ge), this method was 0.17 eV off on average, or 13% of the gap (32% at worst), and mostly too high, where guessing mid-gap is 25% off. Any that it didn't find in the gap (6) count as at its edge. That passed our mark. It gave no value for 2 more. The tests of the method as it's run here weren't blind: the calculation, and our rules for which values count, were refined after results on those cases had been seen, though nothing was fitted to them."}, "values": {"host_band_gap_eV": 9.99, "stable_charges": [4, 3, 2, 1, 0, -1, -2, -4], "further_charges_may_be_stable": true, "transition_levels": [{"charges": "+4/+3", "above_valence_band_eV": 1.36, "below_conduction_band_eV": 8.63}, {"charges": "+3/+2", "above_valence_band_eV": 2.03, "below_conduction_band_eV": 7.96}, {"charges": "+2/+1", "above_valence_band_eV": 2.83, "below_conduction_band_eV": 7.16}, {"charges": "+1/0", "above_valence_band_eV": 5.98, "below_conduction_band_eV": 4.01}, {"charges": "0/-1", "above_valence_band_eV": 7.39, "below_conduction_band_eV": 2.6}, {"charges": "-1/-2", "above_valence_band_eV": 8.5, "below_conduction_band_eV": 1.49}, {"charges": "-2/-4", "above_valence_band_eV": 9.14, "below_conduction_band_eV": 0.85}], "capture_of_a_carrier": {"charge_before": 0, "captures": "hole", "zero_phonon_line_eV": 5.98, "relaxation_energy_eV": 1.12, "mean_phonon_energy_meV": 96, "huang_rhys_factor": 11.6, "classical_barrier_to_nonradiative_capture_eV": 5.31, "emission_peak_if_radiative_eV": 4.87, "emission_width_at_300_K_eV": 0.79}}}}, "agreement": "The functionals r²SCAN, HSE06 and DD-RSH-CAM agree that this defect can turn positive (a donor level) or negative (an acceptor level), and that it is stable at a charge of +4, +3, +2, +1, 0, −1, −2 and −4. A level counts here however deep it is, and needn't dope the crystal. Further charges may be stable in each. Of the levels that can be compared, (+4/+3) differs most: r²SCAN, HSE06 and DD-RSH-CAM put it 9%, 6% and 14% of the way up their gaps, and differ by 8% of the gap. These results aren't independent: they share the structures that were supplied, the hybrids otherwise start from r²SCAN's structures and spins, or from each other's, and try no other charge, and r²SCAN takes HSE06's band edges.", "formation_energy_from_the_elements_in_mid_gap": {"about": "The guest comes from its element at 0 K, and any atom that it replaces returns to its own, so no compound limits their chemical potentials. The Fermi level is in the middle of HSE06's gap, and each method has its own lowest charge there. The elements have r²SCAN's structures and magnetic orders in each method, but for weak moments and moves worth under 0.05 eV, and any change that r²SCAN found in a larger supercell is added in each. Unless it's noted otherwise, the r²SCAN and rev-vdW-DF2 values are VASP's, shifted by our DFT code's difference from it on single points in r²SCAN. The HSE06 value comes from the same code and supercells as its levels, with no dispersion forces. The rev-vdW-DF2 value comes from single points in VASP on r²SCAN's structures and spins, at each charge within 0.5 eV of the lowest in r²SCAN. HSE06's and rev-vdW-DF2's formation energies haven't been checked against measurements. HSE06's value rests on elemental Re, and a hybrid is poorly suited to a metal with partly filled d bands. The shift of VASP's values is 0.35 eV downwards.", "r²SCAN": {"program": "VASP, shifted towards our DFT code", "charge": 1, "energy_eV": 7.27}, "HSE06": {"program": "our DFT code", "charge": 1, "energy_eV": 7.01, "by_charge_with_fermi_level_at_valence_band_top_eV": {"+4": -0.7, "+3": -0.18, "+2": 0.99, "+1": 2.95, "0": 7.67, "−1": 13.72, "−2": 20.85, "−4": 36.08}}, "rev-vdW-DF2": {"program": "VASP, shifted towards our DFT code", "charge": 1, "energy_eV": 7.66}, "agreement": {"on_the_sign": "they agree", "spread_eV": 0.65, "spread_as_percent_of_the_mean_size": 9}}, "explaining_quantities": {"about": "These are for the first supercell, and the charges that came out stable, except those whose energy is only an estimate. Each functional relaxes from the last one's structure, and stops once it's predicted to gain under 8 meV more (16 in r²SCAN, after its first step), so distances may be a few hundredths of an Å off its own minimum, or still the last one's. One k-point can split bonds that should be equal, by as much as 6% for a soft centre in a narrow gap, and so a splitting of that size doesn't show a real distortion. A guest's move off its site may be false too. Orbitals are Kohn–Sham ones at the supercell's one k-point, which misses the band edges, and count from that functional's own valence-band top with no correction for the cell's charge, so they aren't transition levels. The nearest atoms needn't all be bonded.", "host_band_edges_on_r²SCAN's_structure_with_the_mean_potentials_aligned": {"r²SCAN": {"valence_band_top_eV": 0.0, "conduction_band_bottom_eV": 7.15}, "HSE06": {"valence_band_top_eV": -0.88, "conduction_band_bottom_eV": 7.23}}, "host_static_permittivity_in_r²SCAN_principal_values": [9.4, 9.4, 11.4], "r²SCAN": {"moments_and_shares": "within VASP's atomic spheres", "nearest_atoms_of_the_replaced_atom_Å": {"O": [1.86, 1.86, 1.86, 1.97, 1.97, 1.97]}, "by_charge": {"+4": {"nearest_atoms_Å": {"O": [1.81, 1.81, 1.82, 1.94, 1.94, 1.94]}, "guest_off_its_site_Å": 0.07, "largest_move_of_a_host_atom_Å": 0.28, "the_cell's_moment_μB": 0, "highest_filled_orbital": {"eV": -0.31, "percent_on_the_guest": 0}, "lowest_empty_orbital": {"eV": 1.28, "percent_on_the_guest": 63}}, "+3": {"nearest_atoms_Å": {"O": [1.83, 1.87, 1.89, 1.96, 1.97, 1.98]}, "guest_off_its_site_Å": 0.05, "largest_move_of_a_host_atom_Å": 0.22, "the_cell's_moment_μB": 1, "moment_on_the_guest_μB": 0.8, "highest_filled_orbital": {"eV": 0.93, "percent_on_the_guest": 62}, "lowest_empty_orbital": {"eV": 1.46, "percent_on_the_guest": 65}}, "+2": {"nearest_atoms_Å": {"O": [1.91, 1.92, 1.94, 2.0, 2.01, 2.01]}, "guest_off_its_site_Å": 0.03, "largest_move_of_a_host_atom_Å": 0.18, "the_cell's_moment_μB": 2, "moment_on_the_guest_μB": 1.63, "highest_filled_orbital": {"eV": 1.18, "percent_on_the_guest": 66}, "lowest_empty_orbital": {"eV": 1.83, "percent_on_the_guest": 70}}, "+1": {"nearest_atoms_Å": {"O": [1.99, 1.99, 1.99, 2.04, 2.04, 2.04]}, "guest_off_its_site_Å": 0.02, "largest_move_of_a_host_atom_Å": 0.13, "the_cell's_moment_μB": 3, "moment_on_the_guest_μB": 2.51, "highest_filled_orbital": {"eV": 1.74, "percent_on_the_guest": 71}, "lowest_empty_orbital": {"eV": 4.12, "percent_on_the_guest": 83}}, "0": {"nearest_atoms_Å": {"O": [2.02, 2.05, 2.06, 2.07, 2.09, 2.09]}, "guest_off_its_site_Å": 0.03, "largest_move_of_a_host_atom_Å": 0.2, "the_cell's_moment_μB": 2, "moment_on_the_guest_μB": 1.71, "highest_filled_orbital": {"eV": 4.2, "percent_on_the_guest": 85}, "lowest_empty_orbital": {"eV": 5.01, "percent_on_the_guest": 86}}, "-1": {"nearest_atoms_Å": {"O": [2.09, 2.1, 2.1, 2.11, 2.13, 2.14], "Al": [2.53]}, "guest_off_its_site_Å": 0.1, "largest_move_of_a_host_atom_Å": 0.25, "the_cell's_moment_μB": 1, "moment_on_the_guest_μB": 0.87, "highest_filled_orbital": {"eV": 4.98, "percent_on_the_guest": 86}, "lowest_empty_orbital": {"eV": 5.84, "percent_on_the_guest": 87}}, "-2": {"nearest_atoms_Å": {"O": [2.16, 2.17, 2.17, 2.17, 2.17, 2.17], "Al": [2.46, 2.67, 2.68, 2.69]}, "guest_off_its_site_Å": 0.15, "largest_move_of_a_host_atom_Å": 0.3, "the_cell's_moment_μB": 0, "highest_filled_orbital": {"eV": 5.61, "percent_on_the_guest": 87}, "lowest_empty_orbital": {"eV": 8.15, "percent_on_the_guest": 4}}, "-4": {"nearest_atoms_Å": {"O": [2.12, 2.13, 2.14, 2.17, 2.31], "Al": [2.39, 2.47, 2.49]}, "guest_off_its_site_Å": 0.42, "largest_move_of_a_host_atom_Å": 1.67, "the_cell's_moment_μB": 0, "highest_filled_orbital": {"eV": 4.75, "percent_on_the_guest": 84}, "lowest_empty_orbital": {"eV": 7.75, "percent_on_the_guest": 50}}}}, "HSE06": {"moments_and_shares": "Hirshfeld's and Voronoi's, in our DFT code", "nearest_atoms_of_the_replaced_atom_Å": {"O": [1.86, 1.86, 1.86, 1.97, 1.97, 1.97]}, "by_charge": {"+4": {"nearest_atoms_Å": {"O": [1.79, 1.79, 1.8, 1.92, 1.92, 1.93]}, "guest_off_its_site_Å": 0.08, "largest_move_of_a_host_atom_Å": 0.28, "the_cell's_moment_μB": 0, "highest_filled_orbital": {"eV": -0.32, "percent_on_the_guest": 0}, "lowest_empty_orbital": {"eV": 2.53, "percent_on_the_guest": 51}}, "+3": {"nearest_atoms_Å": {"O": [1.8, 1.86, 1.88, 1.93, 1.95, 1.97]}, "guest_off_its_site_Å": 0.06, "largest_move_of_a_host_atom_Å": 0.22, "the_cell's_moment_μB": 1, "moment_on_the_guest_μB": 0.7, "highest_filled_orbital": {"eV": 1.0, "percent_on_the_guest": 47}, "lowest_empty_orbital": {"eV": 2.84, "percent_on_the_guest": 53}}, "+2": {"nearest_atoms_Å": {"O": [1.89, 1.91, 1.92, 1.98, 1.98, 1.99]}, "guest_off_its_site_Å": 0.04, "largest_move_of_a_host_atom_Å": 0.18, "the_cell's_moment_μB": 2, "moment_on_the_guest_μB": 1.45, "highest_filled_orbital": {"eV": 1.29, "percent_on_the_guest": 51}, "lowest_empty_orbital": {"eV": 3.21, "percent_on_the_guest": 58}}, "+1": {"nearest_atoms_Å": {"O": [1.97, 1.97, 1.97, 2.02, 2.02, 2.02]}, "guest_off_its_site_Å": 0.04, "largest_move_of_a_host_atom_Å": 0.11, "the_cell's_moment_μB": 3, "moment_on_the_guest_μB": 2.25, "highest_filled_orbital": {"eV": 1.91, "percent_on_the_guest": 57}, "lowest_empty_orbital": {"eV": 5.62, "percent_on_the_guest": 65}}, "0": {"nearest_atoms_Å": {"O": [2.0, 2.04, 2.04, 2.04, 2.07, 2.07]}, "guest_off_its_site_Å": 0.04, "largest_move_of_a_host_atom_Å": 0.17, "the_cell's_moment_μB": 2, "moment_on_the_guest_μB": 1.54, "highest_filled_orbital": {"eV": 4.37, "percent_on_the_guest": 67}, "lowest_empty_orbital": {"eV": 6.56, "percent_on_the_guest": 66}}, "-1": {"nearest_atoms_Å": {"O": [2.07, 2.08, 2.08, 2.09, 2.11, 2.13], "Al": [2.54]}, "guest_off_its_site_Å": 0.1, "largest_move_of_a_host_atom_Å": 0.23, "the_cell's_moment_μB": 1, "moment_on_the_guest_μB": 0.78, "highest_filled_orbital": {"eV": 5.21, "percent_on_the_guest": 68}, "lowest_empty_orbital": {"eV": 7.39, "percent_on_the_guest": 66}}, "-2": {"nearest_atoms_Å": {"O": [2.14, 2.14, 2.14, 2.15, 2.15, 2.15], "Al": [2.46]}, "guest_off_its_site_Å": 0.15, "largest_move_of_a_host_atom_Å": 0.28, "the_cell's_moment_μB": 0, "highest_filled_orbital": {"eV": 5.89, "percent_on_the_guest": 67}, "lowest_empty_orbital": {"eV": 9.18, "percent_on_the_guest": 2}}, "-4": {"nearest_atoms_Å": {"O": [2.11, 2.12, 2.14, 2.15, 2.29], "Al": [2.41, 2.48, 2.5]}, "guest_off_its_site_Å": 0.4, "largest_move_of_a_host_atom_Å": 1.68, "the_cell's_moment_μB": 0, "highest_filled_orbital": {"eV": 4.94, "percent_on_the_guest": 65}, "lowest_empty_orbital": {"eV": 8.94, "percent_on_the_guest": 20}}}}, "DD-RSH-CAM": {"moments_and_shares": "Hirshfeld's and Voronoi's, in our DFT code", "nearest_atoms_of_the_replaced_atom_Å": {"O": [1.86, 1.86, 1.86, 1.97, 1.97, 1.97]}, "by_charge": {"+4": {"nearest_atoms_Å": {"O": [1.76, 1.76, 1.77, 1.92, 1.92, 1.92]}, "guest_off_its_site_Å": 0.07, "largest_move_of_a_host_atom_Å": 0.28, "the_cell's_moment_μB": 0, "highest_filled_orbital": {"eV": -0.34, "percent_on_the_guest": 0}, "lowest_empty_orbital": {"eV": 4.52, "percent_on_the_guest": 52}}, "+3": {"nearest_atoms_Å": {"O": [1.76, 1.85, 1.87, 1.92, 1.93, 1.96]}, "guest_off_its_site_Å": 0.06, "largest_move_of_a_host_atom_Å": 0.22, "the_cell's_moment_μB": 1, "moment_on_the_guest_μB": 0.74, "highest_filled_orbital": {"eV": 0.82, "percent_on_the_guest": 45}, "lowest_empty_orbital": {"eV": 4.84, "percent_on_the_guest": 55}}, "+2": {"nearest_atoms_Å": {"O": [1.89, 1.91, 1.93, 1.97, 1.97, 1.98]}, "guest_off_its_site_Å": 0.04, "largest_move_of_a_host_atom_Å": 0.18, "the_cell's_moment_μB": 2, "moment_on_the_guest_μB": 1.51, "highest_filled_orbital": {"eV": 1.1, "percent_on_the_guest": 48}, "lowest_empty_orbital": {"eV": 5.12, "percent_on_the_guest": 59}}, "+1": {"nearest_atoms_Å": {"O": [1.97, 1.97, 1.97, 2.01, 2.01, 2.01]}, "guest_off_its_site_Å": 0.03, "largest_move_of_a_host_atom_Å": 0.12, "the_cell's_moment_μB": 3, "moment_on_the_guest_μB": 2.33, "highest_filled_orbital": {"eV": 1.74, "percent_on_the_guest": 56}, "lowest_empty_orbital": {"eV": 7.92, "percent_on_the_guest": 65}}, "0": {"nearest_atoms_Å": {"O": [2.0, 2.03, 2.04, 2.05, 2.06, 2.07]}, "guest_off_its_site_Å": 0.03, "largest_move_of_a_host_atom_Å": 0.18, "the_cell's_moment_μB": 2, "moment_on_the_guest_μB": 1.58, "highest_filled_orbital": {"eV": 4.56, "percent_on_the_guest": 68}, "lowest_empty_orbital": {"eV": 8.9, "percent_on_the_guest": 66}}, "-1": {"nearest_atoms_Å": {"O": [2.08, 2.08, 2.09, 2.09, 2.12, 2.12], "Al": [2.55]}, "guest_off_its_site_Å": 0.09, "largest_move_of_a_host_atom_Å": 0.22, "the_cell's_moment_μB": 1, "moment_on_the_guest_μB": 0.8, "highest_filled_orbital": {"eV": 5.47, "percent_on_the_guest": 69}, "lowest_empty_orbital": {"eV": 9.74, "percent_on_the_guest": 65}}, "-2": {"nearest_atoms_Å": {"O": [2.14, 2.15, 2.15, 2.15, 2.15, 2.15], "Al": [2.46, 2.68]}, "guest_off_its_site_Å": 0.14, "largest_move_of_a_host_atom_Å": 0.27, "the_cell's_moment_μB": 0, "highest_filled_orbital": {"eV": 6.23, "percent_on_the_guest": 68}, "lowest_empty_orbital": {"eV": 11.14, "percent_on_the_guest": 1}}, "-4": {"nearest_atoms_Å": {"O": [2.11, 2.13, 2.15, 2.17, 2.33], "Al": [2.41, 2.47, 2.5]}, "guest_off_its_site_Å": 0.42, "largest_move_of_a_host_atom_Å": 1.67, "the_cell's_moment_μB": 0, "highest_filled_orbital": {"eV": 5.18, "percent_on_the_guest": 67}, "lowest_empty_orbital": {"eV": 10.93, "percent_on_the_guest": 17}}}}}, "structure": {"host": {"relaxed_in": "r²SCAN", "relaxed_by": "our DFT code", "cell": {"a": 4.759, "c": 12.996}, "sites": [["Al", "12c", 0, 0, 0.1481], ["O", "18e", 0.3064, 0, 0.25]], "starting_structure": "a measured one from the Crystallography Open Database"}, "defect_in_r²SCAN": {"supercell_vectors_Å": [[-4.759, -8.244, 0.0], [-9.519, 0.0, 0.0], [-4.759, -2.748, -8.664]], "the_16_nearest_atoms_from_the_guest_by_charge_Å": {"+4": [["O", 0.76, -1.37, -0.9], ["O", 0.8, 1.35, -0.91], ["O", -1.58, 0.03, -0.91], ["O", 1.48, 0.04, 1.25], ["O", -0.78, 1.26, 1.26], ["O", -0.72, -1.3, 1.25], ["Al", -0.01, 0.0, 2.85], ["Al", 2.55, 1.44, 0.45], ["Al", -2.53, 1.49, 0.45], ["Al", -0.03, -2.93, 0.45], ["O", 3.09, 0.15, -0.9], ["O", -1.42, -2.75, -0.9], ["O", -1.67, 2.6, -0.9], ["Al", 2.48, -1.36, -1.82], ["Al", -0.07, 2.83, -1.82], ["Al", -2.42, -1.48, -1.82]], "+3": [["O", 0.75, -1.38, -0.93], ["O", 0.87, 1.39, -0.89], ["O", -1.66, 0.06, -0.91], ["O", -0.78, 1.26, 1.28], ["O", 1.49, 0.04, 1.29], ["O", -0.73, -1.3, 1.31], ["Al", -0.01, -0.01, 2.82], ["Al", 2.5, 1.44, 0.45], ["Al", -0.03, -2.9, 0.47], ["Al", -2.51, 1.46, 0.45], ["O", -1.43, -2.74, -0.87], ["O", 3.1, 0.14, -0.88], ["O", -1.67, 2.62, -0.87], ["Al", -2.42, -1.44, -1.78], ["Al", -0.06, 2.81, -1.79], ["Al", 2.47, -1.35, -1.8]], "+2": [["O", -1.68, 0.07, -0.9], ["O", 0.92, 1.42, -0.91], ["O", 0.79, -1.52, -0.91], ["O", -0.71, -1.31, 1.33], ["O", 1.5, 0.03, 1.33], ["O", -0.77, 1.28, 1.34], ["Al", 0.0, 0.0, 2.8], ["Al", -2.47, 1.44, 0.47], ["Al", 0.01, -2.86, 0.46], ["Al", 2.49, 1.42, 0.47], ["O", -1.65, 2.61, -0.86], ["O", -1.43, -2.75, -0.86], ["O", 3.1, 0.13, -0.86], ["Al", -2.4, -1.44, -1.76], ["Al", -0.03, 2.8, -1.75], ["Al", 2.45, -1.37, -1.75]], "+1": [["O", 0.79, -1.58, -0.9], ["O", 0.98, 1.48, -0.9], ["O", -1.77, 0.11, -0.9], ["O", -0.79, 1.3, 1.36], ["O", 1.52, 0.04, 1.36], ["O", -0.73, -1.34, 1.36], ["Al", 0.0, 0.0, 2.74], ["Al", 0.01, -2.83, 0.46], ["Al", -2.46, 1.41, 0.46], ["Al", 2.45, 1.42, 0.46], ["O", -1.45, -2.74, -0.86], ["O", 3.1, 0.12, -0.86], ["O", -1.66, 2.63, -0.86], ["Al", 2.43, -1.38, -1.74], ["Al", -2.41, -1.41, -1.74], ["Al", -0.02, 2.79, -1.74]], "0": [["O", -1.79, 0.13, -0.92], ["O", 0.83, -1.63, -0.92], ["O", 1.03, 1.54, -0.91], ["O", 1.54, 0.05, 1.38], ["O", -0.78, 1.34, 1.4], ["O", -0.74, -1.36, 1.42], ["Al", 0.0, 0.02, 2.7], ["Al", 0.02, -2.77, 0.46], ["Al", -2.4, 1.41, 0.47], ["Al", 2.43, 1.42, 0.45], ["O", -1.44, -2.72, -0.85], ["O", -1.64, 2.65, -0.85], ["O", 3.12, 0.13, -0.86], ["Al", -2.39, -1.39, -1.72], ["Al", 2.43, -1.36, -1.72], ["Al", 0.0, 2.8, -1.71]], "-1": [["O", 0.8, -1.63, -1.02], ["O", 1.6, 0.07, 1.36], ["O", -1.85, 0.16, -1.0], ["O", -0.85, 1.39, 1.34], ["O", 1.02, 1.56, -1.02], ["O", -0.81, -1.41, 1.39], ["Al", -0.03, 0.01, 2.53], ["Al", -0.02, -2.7, 0.38], ["Al", 2.35, 1.4, 0.36], ["Al", -2.42, 1.41, 0.37], ["O", -1.48, -2.72, -0.93], ["O", 3.1, 0.14, -0.95], ["Al", 2.39, -1.35, -1.8], ["O", -1.68, 2.67, -0.94], ["Al", -2.41, -1.36, -1.79], ["Al", -0.02, 2.79, -1.78]], "-2": [["O", 0.82, -1.67, -1.09], ["O", 1.04, 1.55, -1.1], ["O", -1.86, 0.13, -1.1], ["O", -0.87, 1.43, 1.38], ["O", 1.67, 0.03, 1.38], ["O", -0.81, -1.46, 1.38], ["Al", 0.0, 0.0, 2.46], ["Al", 2.3, 1.33, 0.31], ["Al", 0.0, -2.66, 0.31], ["Al", -2.31, 1.33, 0.31], ["O", 3.11, 0.11, -1.0], ["O", -1.47, -2.75, -1.0], ["O", -1.66, 2.65, -1.0], ["Al", 2.39, -1.37, -1.83], ["Al", -2.39, -1.39, -1.83], ["Al", -0.01, 2.76, -1.84]], "-4": [["O", 0.7, 1.53, -1.29], ["O", -1.16, -1.44, 1.06], ["O", -1.11, 1.46, 1.12], ["O", 0.51, -1.66, -1.3], ["O", -2.0, 0.21, -1.13], ["Al", -0.3, 0.06, 2.37], ["Al", 2.04, 1.31, 0.45], ["Al", 1.78, -1.08, 1.36], ["Al", -0.28, -2.7, 0.06], ["Al", -2.63, 1.4, 0.17], ["Al", 2.1, -1.32, -2.0], ["O", 2.32, 0.47, 2.17], ["O", 2.96, 0.13, -1.27], ["O", 1.38, -2.85, 1.01], ["O", 1.37, 2.94, 1.05], ["Al", -0.29, 2.84, 1.9]]}}}, "notes": {"on all the methods": ["Charges from +4 to −4 were calculated, in a supercell of 80 atoms whose images lie 9.5 Å apart. There, at one mean-value k-point, away from Γ, VASP relaxed 61 defect structures with PBEsol, and then, with r²SCAN, the best at each charge that the defect held. A relaxation stops, often at its first step in the second functional, once it is predicted to gain under 4 meV more in the first or 8 meV in the second (16 after its first step), and that gain is counted. One that runs out of steps may have up to 50 meV left. The size correction (after Kumagai and Oba) uses a static permittivity of 9.4 to 11.4 by axis. Of the structures in PBEsol, 28 began from random distortions, at charges of +4, +3, +2, +1, 0, −1 and −2. Where PBEsol left other forms near the best there, the lowest few were relaxed in r²SCAN too. That stage found no clearly lower state that is counted. After all that, two more structures were supplied, since other runs of ours suggested a lower state or a further stable charge. At −3 and −4 there were two from a separate search of ours for the same defect, in r²SCAN and HSE06, whose moves of the atoms were copied from a wider supercell. Each was relaxed in r²SCAN in the first supercell and, if it was sound there, in the larger one, which decides. At −3 and −4 it gave the only state that the defect holds by itself in r²SCAN. This study's search in PBEsol hadn't reached −3 and −4. No such find was supplied at other charges, whose changes in the larger supercell stay as they were.", "Only the nearest neighbours are listed, so longer bonds may be left out.", "Every value leaves out spin–orbit coupling, which in r²SCAN hardly changes the host's gap. It is strong in the 5d shell of Re, so any level or spin that involves that shell is less sure.", "The host was relaxed with its symmetry kept. On a coarser k-mesh that both codes took, VASP's gap with the supercell's PAW files differs from our DFT code's in HSE06 by −0.025 eV (−0.3%), and in DD-RSH-CAM by −0.117 eV (−1.2%). The conduction-band bottom is set by our DFT code's gap, so depths below it from VASP's cells would change by as much against VASP's own.", "DD-RSH-CAM's share of exact exchange comes from the electronic permittivity in r²SCAN, and wasn't made self-consistent. Fitted to the screening in the random-phase approximation on r²SCAN's bands, its inverse range is 1.56 Å⁻¹.", "The search can still miss a lower structure. In 91 settled defects of a random sample, twelve further random starting structures at each charge that they held lowered the least energy at some Fermi level by over 0.1 eV in 11, in r²SCAN's first supercell. The median of those falls was 0.4 eV (17% of the gap), and the largest 1.9 eV. Counting unstable charges too, 27 of 424 states fell by over 0.1 eV. This record's values include no such further random structures.", "To scale any error here, 0.1 eV is 1.2% of this crystal's gap in HSE06. The tests and other runs of ours that the methods' notes cite mostly used earlier builds of the programs."], "on r²SCAN": ["Aligned by the mean electrostatic potential, HSE06's valence-band top lies 0.88 eV below r²SCAN's, and its conduction-band bottom 0.07 eV above r²SCAN's, whose gap is 7.15 eV with the supercell's settings. Unless it is said below, a deep level stays put while those edges move, so its depth changes by that edge's shift.", "With r²SCAN, VASP also relaxed the states that are stable or nearly so in a larger supercell, of 190 atoms whose images lie 12.7 Å apart, and corrected them likewise. That changed their energies by −0.08 eV at +4, −0.04 eV at +3, 0.00 eV at +2, 0.00 eV at +1, −0.04 eV at 0, −0.08 eV at −1, −0.19 eV at −2, −0.05 eV at −3 and −0.45 eV at −4. The results include those changes, while the structures and the relaxation that follows a capture are the first cell's. Any other charge takes the change of the nearest one that was repeated. Counting from the valence-band top, the first cell alone gave (+4/+3) at 0.68 eV; (+3/+2) at 1.25 eV; (+2/+1) at 2.07 eV; (+1/0) at 4.85 eV; (0/−1) at 6.14 eV; (−1/−2) at 7.29 eV; (−2/−4) at 7.83 eV. A still larger cell might move (−1/−2) and (−2/−4) by up to as much again, either way.", "The level (−2/−4) takes more than one electron at once (negative U), and there the charge −3 lies 0.63 eV higher.", "At a charge of +4, it has 6 O at 1.81 to 1.94 Å, where Al had 6 O at 1.86 to 1.97 Å. At a charge of +3, with one unpaired electron and 80% of the atoms' spin on one Re, it has 6 O at 1.83 to 1.98 Å, where Al had 6 O at 1.86 to 1.97 Å. At a charge of +2, with two unpaired electrons and 84% of the atoms' spin on one Re, it has 6 O at 1.91 to 2.01 Å, where Al had 6 O at 1.86 to 1.97 Å. At a charge of +1, with three unpaired electrons and 87% of the atoms' spin on one Re, it has 6 O at 1.99 to 2.04 Å, where Al had 6 O at 1.86 to 1.97 Å. At a charge of 0, with two unpaired electrons and 89% of the atoms' spin on one Re, it has 6 O at 2.02 to 2.09 Å, where Al had 6 O at 1.86 to 1.97 Å.", "At a charge of 0 the defect can capture a hole from the valence-band top, which frees 4.80 eV. The atoms then move, by 0.9 amu^½ Å in mass-weighted distance, and give 1.09 eV to phonons, so the emission peaks at 3.72 eV. Of that relaxation, 0.48 eV is the correction for the cell's size, mostly for the ions' polarisation beyond it. The motion and its forces are only those within the cell. By the forces that set off that motion, the phonons' mean energy is 94 meV, and so the Huang–Rhys factor is 12. That makes the band 0.75 eV wide at half its height in the cold, and 0.77 eV at 300 K. The two states' parabolas cross 3.2 eV up, which is the classical barrier to capture without light. Any error in HSE06's gap passes into these energies. Stiff modes rule the phonons' mean energy, so the Huang–Rhys factor is a lower bound. This isn't the light of a transition within Re's own d or f shells, which wasn't calculated. The hole is taken from its band's edge, though by this method it first traps itself in this crystal, by 0.80 eV, which would lower the zero-phonon line by as much. In our tests of an earlier version of this method in GaN, emission peaks were 0.15 to 0.9 eV too low, or 4 to 26% of its gap.", "Where Re has a partly filled d or f shell, its levels are less sure, since r²SCAN misplaces such a shell. The study stops at a charge of −4, though the defect may have room for more electrons. So a level may be missing, and the formation energy too high where the Fermi level is high.", "O₂ is taken as no richer than at 1000 K and 1 bar, and all else is at 0 K. With the Fermi level less than 1.72 eV above the valence-band top, or less than 0.08 eV below the conduction-band bottom, its energy is below zero, so it would form until it had pushed the Fermi level back.", "The size correction reaches 3.6 eV in the first supercell, so the energy at a charge of +4, +3 and −4 is less sure. The level (+4/+3) lies inside r²SCAN's own valence band, and would leave the gap if it moved with that edge to HSE06's. By this method, the last hole at a charge of +4 is bound hardly more deeply, if at all, than one that traps itself in the perfect crystal, which gains 0.80 eV with its self-interaction avoided. So it may belong or pass to the host, and that charge may not be stable. Its structure at a charge of −1, −2 and −4 isn't described here, and may differ by bonds that are broken or made. HSE06 often makes so wide a gap too narrow, by a few tenths of an eV or, in the widest, by over 2 eV, so levels may lie further from one edge or both than is given, and one just inside the true gap may be missed. The edges' error also passes into the formation energies of charged states, and of those with a shallow or localised carrier.", "The chemical potentials rest on energies at 0 K in r²SCAN, by our DFT code, of the elements, the host and any competing phases, each relaxed within its symmetry and searched for lower magnetic states in small cells. Those phases were picked from lists of known and predicted crystals by earlier calculations and learned potentials' estimates, so one may have been missed. Unmeasured cells that seem to be only the host with a little of the guest weren't counted."], "on HSE06": ["Our DFT code then relaxed the perfect cell and nine of the defect's structures in HSE06, on the same lattice. The perfect cell's atoms hardly moved. The valence-band top and the gap of 8.12 eV are HSE06's by our DFT code for the crystal's own cell, whose atoms were relaxed likewise, but on a k-mesh and with its symmetry kept. That widened the gap by 0.01 eV.", "At each structure's end our DFT code searched for a lower electronic state, with the net spin free. The atoms were held in that search, so it can miss a state that is lower only once they have moved. For the states that count it found none more than 0.03 eV lower.", "Last, this hybrid relaxed the defect straight from each supplied structure. At −3 and −4 that gave the state that counts, whose gain on relaxing is from there.", "With r²SCAN, VASP also relaxed the states that are stable or nearly so in a larger supercell, of 190 atoms whose images lie 12.7 Å apart, and corrected them likewise. That changed their energies by −0.08 eV at +4, −0.04 eV at +3, 0.00 eV at +2, 0.00 eV at +1, −0.04 eV at 0, −0.08 eV at −1, −0.19 eV at −2, −0.05 eV at −3 and −0.45 eV at −4. HSE06 wasn't run in that cell, and its energies at those charges are given the same changes. A still larger cell might move a level by up to as much again, either way. Any other charge takes the change of the nearest one that was repeated.", "As the Fermi level rises through the gap, the defect's charge goes from +4 to +3, then +2, then +1, then 0, then −1, then −2, then −4. (+4/+3) lies 0.52 eV above the valence-band top and 7.60 eV below the conduction-band bottom. (+3/+2) lies 1.17 eV above the valence-band top and 6.95 eV below the conduction-band bottom. (+2/+1) lies 1.96 eV above the valence-band top and 6.16 eV below the conduction-band bottom. (+1/0) lies 4.71 eV above the valence-band top and 3.41 eV below the conduction-band bottom. (0/−1) lies 6.06 eV above the valence-band top and 2.06 eV below the conduction-band bottom. (−1/−2) lies 7.12 eV above the valence-band top and 1.00 eV below the conduction-band bottom. (−2/−4) lies 7.62 eV above the valence-band top and 0.50 eV below the conduction-band bottom. It takes more than one electron at once (negative U), and there the charge −3 lies 0.65 eV higher.", "Counting from the valence-band top, the study from r²SCAN's energies, in HSE06's gap of 8.11 eV on r²SCAN's structure, has (+4/+3) at 0.72 eV; (+3/+2) at 1.29 eV; (+2/+1) at 2.08 eV; (+1/0) at 4.80 eV; (0/−1) at 6.10 eV; (−1/−2) at 7.19 eV; (−2/−4) at 7.70 eV.", "At a charge of +4, it has 6 O at 1.79 to 1.93 Å, where Al had 6 O at 1.86 to 1.97 Å. At a charge of +3, with one unpaired electron and 70% of the atoms' spin on one Re, it has 6 O at 1.80 to 1.97 Å, where Al had 6 O at 1.86 to 1.97 Å. At a charge of +2, with two unpaired electrons and 73% of the atoms' spin on one Re, it has 6 O at 1.89 to 1.99 Å, where Al had 6 O at 1.86 to 1.97 Å. At a charge of +1, with three unpaired electrons and 75% of the atoms' spin on one Re, it has 6 O at 1.97 to 2.02 Å, where Al had 6 O at 1.86 to 1.97 Å. At a charge of 0, with two unpaired electrons and 77% of the atoms' spin on one Re, it has 6 O at 2.00 to 2.07 Å, where Al had 6 O at 1.86 to 1.97 Å.", "The defect's own relaxation in HSE06 gained 0.08 eV at +4, 0.08 eV at +3, 0.06 eV at +2, 0.05 eV at +1, 0.05 eV at 0, 0.03 eV at −1, 0.04 eV at −2, 0.62 eV at −3 and 1.42 eV at −4.", "At a charge of 0 the defect can capture a hole from the valence-band top, which frees 4.71 eV. The atoms then move, by 0.9 amu^½ Å in mass-weighted distance, and give 1.04 eV to phonons, so the emission peaks at 3.67 eV. Of that relaxation, 0.49 eV is the correction for the cell's size, mostly for the ions' polarisation beyond it. The motion and its forces are only those within the cell. By the forces that set off that motion, the phonons' mean energy is 95 meV, and so the Huang–Rhys factor is 11. That makes the band 0.74 eV wide at half its height in the cold, and 0.76 eV at 300 K. The two states' parabolas cross 3.2 eV up, which is the classical barrier to capture without light. Any error in HSE06's gap passes into these energies. Stiff modes rule the phonons' mean energy, so the Huang–Rhys factor is a lower bound. This isn't the light of a transition within Re's own d or f shells, which wasn't calculated. This hybrid's light, as it's calculated here, wasn't checked against measurement.", "Where Re has a partly filled d or f shell, its levels are less sure, since its starting structures and spins come mostly from semilocal functionals, and a hybrid too can misplace such a shell. The study stops at a charge of −4, though the defect may have room for more electrons. So a level may be missing where the Fermi level is high.", "In the study in r²SCAN, the last hole at a charge of +4 is bound hardly more deeply, if at all, than one that traps itself in the perfect crystal, which gains 0.80 eV with its self-interaction avoided. So it may belong or pass to the host, and that charge may not be stable. HSE06 often makes so wide a gap too narrow, by a few tenths of an eV or, in the widest, by over 2 eV, so levels may lie further from one edge or both than is given, and one just inside the true gap may be missed."], "on DD-RSH-CAM": ["Our DFT code then relaxed the perfect cell and nine of the defect's structures in DD-RSH-CAM, on the same lattice. The perfect cell's atoms hardly moved. The valence-band top and the gap of 9.99 eV are DD-RSH-CAM's by our DFT code for the crystal's own cell, whose atoms were relaxed likewise, but on a k-mesh and with its symmetry kept. That widened the gap by 0.01 eV. DD-RSH-CAM's share of exact exchange falls from 100% at short range to 32% at long range, which is the inverse of the crystal's electronic permittivity, and is half way between at 0.3 Å.", "At each structure's end our DFT code searched for a lower electronic state, with the net spin free. The atoms were held in that search, so it can miss a state that is lower only once they have moved. For the states that count it found none more than 0.03 eV lower.", "Last, this hybrid relaxed the defect straight from each supplied structure. At −3 and −4 that gave the state that counts, whose gain on relaxing is from there.", "With r²SCAN, VASP also relaxed the states that are stable or nearly so in a larger supercell, of 190 atoms whose images lie 12.7 Å apart, and corrected them likewise. That changed their energies by −0.08 eV at +4, −0.04 eV at +3, 0.00 eV at +2, 0.00 eV at +1, −0.04 eV at 0, −0.08 eV at −1, −0.19 eV at −2, −0.05 eV at −3 and −0.45 eV at −4. DD-RSH-CAM wasn't run in that cell, and its energies at those charges are given the same changes. A still larger cell might move a level by up to as much again, either way. Any other charge takes the change of the nearest one that was repeated.", "As the Fermi level rises through the gap, the defect's charge goes from +4 to +3, then +2, then +1, then 0, then −1, then −2, then −4. (+4/+3) lies 1.36 eV above the valence-band top and 8.63 eV below the conduction-band bottom. (+3/+2) lies 2.03 eV above the valence-band top and 7.96 eV below the conduction-band bottom. (+2/+1) lies 2.83 eV above the valence-band top and 7.16 eV below the conduction-band bottom. (+1/0) lies 5.98 eV above the valence-band top and 4.01 eV below the conduction-band bottom. (0/−1) lies 7.39 eV above the valence-band top and 2.60 eV below the conduction-band bottom. (−1/−2) lies 8.50 eV above the valence-band top and 1.49 eV below the conduction-band bottom. (−2/−4) lies 9.14 eV above the valence-band top and 0.85 eV below the conduction-band bottom. It takes more than one electron at once (negative U), and there the charge −3 lies 0.75 eV higher.", "Counting from the valence-band top, the study from r²SCAN's energies, in HSE06's gap of 8.1 eV, has (+4/+3) at 0.72 eV; (+3/+2) at 1.29 eV; (+2/+1) at 2.08 eV; (+1/0) at 4.80 eV; (0/−1) at 6.10 eV; (−1/−2) at 7.19 eV; (−2/−4) at 7.70 eV. That puts (+4/+3) 7.39 eV, (+3/+2) 6.82 eV, (+2/+1) 6.03 eV, (+1/0) 3.31 eV, (0/−1) 2.01 eV, (−1/−2) 0.92 eV and (−2/−4) 0.41 eV below HSE06's conduction-band bottom.", "At a charge of +4, it has 6 O at 1.76 to 1.92 Å, where Al had 6 O at 1.86 to 1.97 Å. At a charge of +3, with one unpaired electron and 70% of the atoms' spin on one Re, it has 6 O at 1.76 to 1.96 Å, where Al had 6 O at 1.86 to 1.97 Å. At a charge of +2, with two unpaired electrons and 75% of the atoms' spin on one Re, it has 6 O at 1.89 to 1.98 Å, where Al had 6 O at 1.86 to 1.97 Å. At a charge of +1, with three unpaired electrons and 77% of the atoms' spin on one Re, it has 6 O at 1.97 to 2.01 Å, where Al had 6 O at 1.86 to 1.97 Å. At a charge of 0, with two unpaired electrons and 79% of the atoms' spin on one Re, it has 6 O at 2.00 to 2.07 Å, where Al had 6 O at 1.86 to 1.97 Å.", "The defect's own relaxation in DD-RSH-CAM gained 0.24 eV at +4, 0.18 eV at +3, 0.10 eV at +2, 0.06 eV at +1, 0.05 eV at 0, 0.03 eV at −1, 0.03 eV at −2, 0.65 eV at −3 and 1.48 eV at −4.", "At a charge of 0 the defect can capture a hole from the valence-band top, which frees 5.98 eV. The atoms then move, by 0.9 amu^½ Å in mass-weighted distance, and give 1.12 eV to phonons, so the emission peaks at 4.87 eV. Of that relaxation, 0.50 eV is the correction for the cell's size, mostly for the ions' polarisation beyond it. The motion and its forces are only those within the cell. By the forces that set off that motion, the phonons' mean energy is 96 meV, and so the Huang–Rhys factor is 12. That makes the band 0.77 eV wide at half its height in the cold, and 0.79 eV at 300 K. The two states' parabolas cross 5.3 eV up, which is the classical barrier to capture without light. Any error in DD-RSH-CAM's gap passes into these energies. Stiff modes rule the phonons' mean energy, so the Huang–Rhys factor is a lower bound. This isn't the light of a transition within Re's own d or f shells, which wasn't calculated. This hybrid's light, as it's calculated here, wasn't checked against measurement.", "Where Re has a partly filled d or f shell, its levels are less sure, since its starting structures and spins come mostly from semilocal functionals, and a hybrid too can misplace such a shell. The study stops at a charge of −4, though the defect may have room for more electrons. So a level may be missing where the Fermi level is high.", "In the study in r²SCAN, the last hole at a charge of +4 is bound hardly more deeply, if at all, than one that traps itself in the perfect crystal, which gains 0.80 eV with its self-interaction avoided. So it may belong or pass to the host, and that charge may not be stable. In our tests on oxides of Zn, Cd or main-group metals, DD-RSH-CAM's gap was usually wider than the measured one, in nine of them by 0.7 eV on average. So this gap may be too wide, and levels may lie nearer one edge or both than is given."]}, "run_times": ["HSE06 single point, with a search for lower states, in our DFT code (80 atoms): 145 s on 8 vCPUs (AMD EPYC).", "HSE06 relaxation, with a search for lower states, in our DFT code, 3 runs (80 atoms): 60 to 552 s each on 8 vCPUs (AMD EPYC, Intel Xeon).", "HSE06 band edges of the host in our DFT code (10 atoms): 10 s on 16 vCPUs (AMD EPYC).", "HSE06 relaxation of the host's own cell in our DFT code (10 atoms): 27 s on 8 vCPUs (Intel Xeon).", "HSE06 band edges of the host in our DFT code (10 atoms): 23 s on 8 vCPUs (AMD EPYC).", "HSE06 relaxation, with a search for lower states, in our DFT code, 7 runs (80 atoms): 16 to 52 s each on one H200.", "DD-RSH-CAM single point, with a search for lower states, in our DFT code (80 atoms): 190 s on 8 vCPUs (AMD EPYC).", "DD-RSH-CAM relaxation, with a search for lower states, in our DFT code, 3 runs (80 atoms): 142 to 1,469 s each on 8 vCPUs (AMD EPYC, Intel Xeon).", "DD-RSH-CAM band edges of the host in our DFT code (10 atoms): 16 s on 16 vCPUs (AMD EPYC).", "DD-RSH-CAM relaxation of the host's own cell in our DFT code (10 atoms): 128 s on 8 vCPUs (Intel Xeon).", "DD-RSH-CAM band edges of the host in our DFT code (10 atoms): 110 s on 8 vCPUs (Intel Xeon).", "DD-RSH-CAM relaxation, with a search for lower states, in our DFT code, 7 runs (80 atoms): 25 to 81 s each on one H200.", "HSE06 single point, with a search for lower states, in our DFT code (80 atoms): 25 s on one H200.", "DD-RSH-CAM single point, with a search for lower states, in our DFT code (80 atoms): 25 s on one H200.", "HSE06 single point of a reference in our DFT code, 2 runs (1 to 2 atoms): 11 to 48 s each on 8 vCPUs (AMD EPYC).", "r²SCAN single point, with a search for lower states, in our DFT code, 9 runs (80 atoms): 42 to 163 s each on 8 vCPUs (Intel Xeon).", "r²SCAN single point of a reference in our DFT code, 2 runs (1 to 2 atoms): 3 to 6 s each on 8 vCPUs (AMD EPYC).", "G₀W₀ of the host in our DFT code (10 atoms): 29 s on 16 vCPUs (Intel Xeon).", "G₀W₀ of a doped supercell in our DFT code, 2 runs (80 atoms): 38 to 42 s each on 16 vCPUs (Intel Xeon)."]}